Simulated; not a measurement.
{"formula": "PrPt", "space_group": "Pnma", "property": "relaxed structure and ground state", "method": {"name": "vdW-DF-cx", "program": "VASP 6.6.1", "in_general": "The crystal is relaxed with density functional theory in VASP, a plane-wave PAW code, using vdW-DF-cx, a nonlocal van der Waals functional, with spin. DFT starts from a learned potential's guess (PET-MAD or PET-OMat) where that lies near the starting structure, and from the starting structure too where the guess goes far. A few collinear magnetic orders are tried wherever a moment survives, and the relaxation keeps the starting symmetry unless such an order lowers it. All this is at 0 K, for perfectly ordered crystals, without zero-point energy, spin–orbit coupling or a Hubbard U. VASP gives the energies, forces and stresses, and our own optimiser moves the atoms and the cell, with the stress corrected for the finite cutoff.", "caveats": ["Holding 4f in the core can leave false steps in formation energy against La and Lu, which keep it in the valence. We haven't measured them in vdW-DF-cx. A frozen 4f shell overstates the lanthanides' contraction. In our r²SCAN tests against measured cells, insulators' volumes were typically 2% too large with Pr or Nd and 1 to 2% too small with Dy to Tm, against 0.5% too large with Y, La or Lu.", "Our PAW files hold the 4f electrons of Pr in the core, as those of a trivalent ion, so its 4f moments and levels are left out unless a method treats that shell by name."]}, "notes": ["Pr is calculated as trivalent, with its 4f electrons held in the core, so their moment and levels are left out.", "Holding 4f in the core can leave false steps in formation energy against La and Lu, which keep it in the valence. We haven't measured them in vdW-DF-cx. A frozen 4f shell overstates the lanthanides' contraction. In our r²SCAN tests against measured cells, insulators' volumes were typically 2% too large with Pr or Nd and 1 to 2% too small with Dy to Tm, against 0.5% too large with Y, La or Lu."], "values": {"volume_Å3_per_atom": 23.87, "density_g_per_cm3": 11.69, "formation_energy_eV_per_atom": -1.094, "band_gap_eV": 0.0, "magnetic_order_without_4f_moments": "none"}, "structure": {"cell": {"a": 7.302, "b": 4.587, "c": 5.701}, "sites": [["Pr", "4c", 0.1825, 0.25, 0.1397], ["Pt", "4c", 0.0436, 0.25, 0.6529]], "relaxed_in": "vdW-DF-cx", "starting_structure": "a calculated one from the Materials Project", "before_relaxation": {"space_group": "Pnma", "cell": {"a": 7.418, "b": 4.619, "c": 5.744}, "sites": [["Pr", "4c", 0.1831, 0.25, 0.1381], ["Pt", "4c", 0.0444, 0.25, 0.6525]]}}, "notes_on_the_results": {"notes": ["Relaxed PrPt: space group Pnma, 8 atoms in the primitive cell, 23.87 Å³ per atom, 11.69 g/cm³", "Neighbours: Pr has 7 Pt at 2.95 to 3.12 Å and 8 Pr (4 at 3.79 and 4 at 3.86 Å). Pt has 2 Pt at 2.95 Å and 7 Pr at 2.95 to 3.12 Å.", "Formation energy: −1.094 eV per atom, from double hcp Pr (space group P6_3/mmc) and fcc Pt (space group Fm-3m).", "Magnetism: no moments. No lower state came from starting with parallel spins. Pr's 4f moment is left out, since its 4f electrons are held in the core.", "Band gap (vdW-DF-cx): none, so it is a metal. The density of states at the Fermi level, averaged over about 0.1 eV, is 0.53 per eV per atom."]}, "run_times": {"this_calculation": ["VASP, vdW-DF-cx single point, 4 runs (8 atoms): from 45 s (120 k-points, light settings) to 98 s (120 k-points, spin-polarised, light settings) on 16 vCPUs, summing to 4.7 min.", "The learned potential PET-OMat, finite-difference Hessian to precondition DFT's relaxation, 2 runs (8 atoms): 9 to 11 s each on 4 vCPUs.", "VASP, vdW-DF-cx relaxation, 2 runs (8 atoms): 4.8 min (240 k-points, 3 steps) and 5.5 min (96 k-points, 6 steps) on 16 vCPUs (AMD EPYC).", "VASP, vdW-DF-cx single point with band energies (8 atoms, 240 k-points, bands at 138 k-points): 2.9 min on 16 vCPUs (AMD EPYC).", "Together these used 4.8 vCPU-hours."]}}